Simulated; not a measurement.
{"formula": "NaLi2YAs2", "space_group": "P-3m1", "property": "relaxed structure and formation energy", "method": {"name": "r²SCAN", "program": "dft", "known_error": "On compounds other than oxides and halides in our tests, it missed measured formation enthalpies by 0.06 eV per atom and volumes by 1.6% on average. Its competing phases and elements may have used any of our builds. Put on one zero, their energies agreed within 0.13 meV per atom in nine of ten, but about one magnetic run in fifty ended in another state."}, "notes": ["A learned potential took the relaxation's first steps, and DFT finished it. No distortion of lower symmetry was looked for, except any that an order of spins or orbitals brings, so the crystal may be unstable against one.", "The hull is built from a list of measured and predicted phases of these elements, in the same method. Most of those were relaxed by a learned potential and then loosely by DFT, which in a few left the potential's cell as it was.", "In our tests the cohesive energies of 22 transition metals missed by 0.4 eV per atom on average, and a compound carries its elements' errors in proportion.", "Our list of phases has no other structure of this formula, so none was compared."], "caution": "Some of these results are doubtful; see the notes after them.", "values": {"formation_energy_eV_per_atom": -1.09, "energy_above_hull_meV_per_atom": 7, "cohesive_energy_eV_per_atom": 3.44, "band_gap_eV": 0.68, "gap_is_direct": false, "least_direct_gap_eV": 1.7, "density_g_per_cm3": 4.02, "volume_Å3_per_atom": 18.96, "magnetic_order": "none", "dimensions_of_bonding": 3, "is_polar": false, "nearest_neighbours_Å": {"Li–As": 2.56, "Na–Li": 2.78, "Y–As": 3.01}, "neighbours": {"Na": "6 Li at 2.78 Å, 6 As at 3.10 Å and 2 Y at 3.55 Å", "Li": "4 As (3 at 2.56 and 1 at 3.10 Å), 3 Na at 2.78 Å and 3 Y at 3.39 Å [LiAs₄ tetrahedron, uneven bonds, angles 104 to 114°]", "Y": "6 As at 3.01 Å, 6 Li at 3.39 Å and 2 Na at 3.55 Å [YAs₆ octahedron]", "As": "4 Li (3 at 2.56 and 1 at 3.10 Å), 3 Y at 3.01 Å and 3 Na at 3.10 Å"}, "shortest_distances_of_other_pairs_Å": {"Li–Li": 3.51}, "lowest_mixture_of_other_formulas": [{"formula": "Li3YAs2", "space_group": "P-3m1", "share_of_atoms": 0.5, "formation_energy_eV_per_atom": -1.159, "structure_is_by_analogy": true}, {"formula": "Na2LiAs", "space_group": "P6_3/mmc", "share_of_atoms": 0.333, "formation_energy_eV_per_atom": -0.645, "structure_is_from": "OQMD"}, {"formula": "YAs", "space_group": "Fm-3m", "share_of_atoms": 0.167, "formation_energy_eV_per_atom": -1.816, "structure_is_from": "the Materials Project"}], "energy_above_that_mixture_meV_per_atom": 7}, "structure": {"cell": {"a": 4.3, "c": 7.105}, "sites": [["Na", "1a", 0, 0, 0], ["Li", "2d", "1/3", "2/3", 0.1748], ["Y", "1b", 0, 0, 0.5], ["As", "2d", "1/3", "2/3", 0.7386]], "relaxed_in": "r²SCAN", "before_relaxation": {"source": "a calculated one, made by putting other elements into a structure from the Materials Project or the Crystallography Open Database and relaxing it with the learned potential PET-OMat", "space_group": "P-3m1", "cell": {"a": 4.323, "c": 7.115}, "sites": [["Na", "1a", 0, 0, 0], ["Li", "2d", "1/3", "2/3", 0.1821], ["Y", "1b", 0, 0, 0.5], ["As", "2d", "1/3", "2/3", 0.7358]]}}, "notes_on_the_results": {"notes": ["With a gap as narrow as this crystal's, r²SCAN can put the wrong valley lowest, as it does in Ge.", "Through its 6 As, Na shares faces with 6 Li and 2 Y, edges with 6 Na, and corners with 6 Li and 12 Y. Through its 4 As, Li shares faces with 3 Na, edges with 3 Li and 3 Y, and corners with 3 Na, 6 Li (Li–As–Li 114°) and 6 Y. Through its 6 As, Y shares faces with 2 Na, edges with 6 Li and 6 Y, and corners with 12 Na and 12 Li.", "The formation energy is relative to bcc Na, bcc Li, hcp Y (ferromagnetic in r²SCAN, unlike the real metal; the moments lower that metal by about 40 meV per Y atom) and black As (not its usual form).", "No moments survive from a start with parallel spins.", "The band gap is indirect, from Γ to L. The least direct gap lies at Γ.", "At its size, the gap in r²SCAN is typically 20 to 40% too narrow, by our tests, and can be under half the real one."]}, "run_times": {"relaxation_and_ground_state": ["The learned potential PET-MAD, first guess at the structure, which DFT may not use (6 atoms): 12 s on 4 vCPUs (Intel Xeon).", "r²SCAN single point, 3 runs (6 atoms): from 6 s (450 k-points) to 16 s (108 k-points, spin-polarised) on 4 vCPUs (Intel Xeon), summing to 32 s.", "r²SCAN relaxation (6 atoms, 196 k-points, 5 steps): 5 s on 4 vCPUs (Intel Xeon).", "r²SCAN single point with band energies, 3 runs (6 atoms, 243 k-points): from 8 s (bands at 142 k-points) to 15 s (bands at 34 k-points) on 4 vCPUs (Intel Xeon), summing to 35 s.", "Together these used 5.6 vCPU-minutes."]}}